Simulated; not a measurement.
{"formula": "Zr5Si3", "space_group": "P6_3/mcm", "property": "relaxed structure and ground state", "method": {"name": "r²SCANh", "program": "dft", "in_general": "The crystal is relaxed with density functional theory in a plane-wave PAW code, using r²SCANh, a hybrid of r²SCAN with a tenth of exact exchange, with spin. DFT starts from a learned potential's guess (PET-MAD or PET-OMat) where that lies near the starting structure, and from the starting structure too where the guess goes far. A few collinear magnetic orders are tried wherever a moment survives, and the relaxation keeps the starting symmetry unless such an order lowers it. All this is at 0 K, for perfectly ordered crystals, without zero-point energy, spin–orbit coupling, a Hubbard U or long-range dispersion forces. Here r²SCAN relaxes each crystal first and searches its magnetic orders. r²SCANh then relaxes it again on a coarser k-mesh, and its energy is corrected to the usual mesh by the change that r²SCAN shows between the two. That leaves an error of about 2 meV per atom in an insulator, and up to 20 in a metal. Where both functionals give a crystal no moments and a gap of over 0.15 eV, and r²SCAN shows that the coarser mesh displaces its structure, that is corrected in the same way."}, "notes": ["r²SCANh began from r²SCAN's result, and ran on a coarser k-mesh. Its energy is corrected to the usual mesh by the change that r²SCAN shows between the two, which in a metal leaves it uncertain by 5 to 20 meV per atom."], "structure": {"cell": {"a": 7.987, "c": 5.559}, "sites": [["Zr", "4d", "1/3", "2/3", 0], ["Zr", "6g", 0.2546, 0, 0.25], ["Si", "6g", 0.6112, 0, 0.25]], "relaxed_in": "r²SCANh", "starting_structure": "a measured one from the Crystallography Open Database", "before_relaxation": {"space_group": "P6_3/mcm", "cell": {"a": 7.886, "c": 5.558}, "sites": [["Zr", "4d", "1/3", "2/3", 0], ["Zr", "6g", 0.25, 0, 0.25], ["Si", "6g", 0.61, 0, 0.25]]}}, "values": {"volume_Å3_per_atom": 19.19, "density_g_per_cm3": 5.84, "formation_energy_eV_per_atom": -0.903, "band_gap_eV": 0.0, "magnetic_order": "none"}, "measured": ["Measured at an unlisted temperature: a = 7.886 Å and c = 5.558 Å (Monatshefte für Chemie 84, 677, 1953; COD 1540890). The relaxed volume is 2.6% larger. In the measured cell, the relaxed fractional coordinates put every atom within 0.04 Å of its measured place."], "notes_on_the_results": {"notes": ["Relaxed Zr₅Si₃: space group P6_3/mcm, 16 atoms in the primitive cell, 19.19 Å³ per atom, 5.84 g/cm³", "Neighbours: Zr1 has 8 Zr (2 at 2.78 and 6 at 3.33 Å) and 6 Si at 2.83 Å. Zr2 has 5 Si (2 at 2.73, 1 at 2.85 and 2 at 2.98 Å) and 10 Zr (4 at 3.33, 4 at 3.44 and 2 at 3.52 Å). Si has 9 Zr at 2.73 to 2.98 Å. The shortest Si–Si distance is 3.30 Å.", "Formation energy: −0.903 eV per atom, from ω-Zr (space group P6/mmm; r²SCANh puts this form 13 meV per atom lower than hcp Zr) and Si (space group Fd-3m).", "Magnetism: no moments. No lower state with moments came from a search in r²SCAN.", "r²SCAN had relaxed the crystal to 19.29 Å³ per atom.", "Band gap (r²SCANh): none, so it is a metal."]}, "run_times": {"this_calculation": ["r²SCAN single point, 11 runs (16 atoms): from 6 s (175 k-points, light settings) to 53 s (175 k-points, spin-polarised, light settings) on 4 vCPUs, summing to 4.6 min.", "r²SCAN single point, 4 runs: from 6 s (16 atoms, 441 k-points) to 2.6 min (32 atoms, 100 k-points, spin-polarised, light settings) on 16 vCPUs (AMD EPYC), summing to 3.6 min.", "r²SCAN relaxation (16 atoms, 175 k-points, 4 steps): 31 s on 16 vCPUs (AMD EPYC).", "r²SCANh relaxation (16 atoms, 80 k-points, 4 steps): 7.3 min on 16 vCPUs (Intel Xeon).", "Together these used 3.3 vCPU-hours."]}}